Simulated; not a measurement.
{"series": "Al in place of Co at the grain boundaries of CoAl (CsCl type)", "what_changes": "the boundary", "about": "These values are gathered from the members' own records, and the series may have further members that aren't given here. A pair of members is compared in the methods that have both. The methods disagree on it if two put it in opposite orders, each by more than any stated margin, and it's otherwise too close to tell if one is within that margin. Signs are counted likewise. A percentage is null where the mean size is within the margin. Agreement between methods doesn't show that they're right.", "quantities": [{"quantity": "segregation energy, in eV: the guest's lowest form at the boundary less its lowest in the bulk, so negative where it's bound", "methods_and_checks": ["A guest is kept to its named sort of site, in the bulk too, though it may prefer another. In our tests on 6 cases in conducting compounds, twice the area moved the lowest segregation energy by 0.03 eV on average (3% of the mean size, and at most 0.05 eV), and the change in the work of separation by 0.02 eV on average (2% of the mean size, and at most 0.03 eV). Harder searches on other potentials found a form over 0.05 eV lower, in the bulk or at the boundary, in 1 of 20 random cases, and on the faces in 1 of 20. The wider cells were of NiAl, RuAl and TiN, the searches were in those, ZrN and TaN, and neither had a silicide or an antisite. Too few measurements could be compared to pass or fail our segregation energies in conducting compounds. Against the only one, a loosely measured free energy in NiAl, r²SCAN bound the guest too strongly, by 438% of the measured size."], "members": [{"member": "Σ3 (112)[1-10] symmetric tilt boundary"}, {"member": "Σ5 (310)[001] symmetric tilt boundary"}, {"member": "Σ9 (221)[1-10] symmetric tilt boundary"}]}, {"quantity": "change in the ideal work of separation, in eV for each guest, when the boundary is parted into two free faces, with the guest in its lowest form on or just under either face", "methods_and_checks": ["A guest is kept to its named sort of site, in the bulk too, though it may prefer another. In our tests on 6 cases in conducting compounds, twice the area moved the lowest segregation energy by 0.03 eV on average (3% of the mean size, and at most 0.05 eV), and the change in the work of separation by 0.02 eV on average (2% of the mean size, and at most 0.03 eV). Harder searches on other potentials found a form over 0.05 eV lower, in the bulk or at the boundary, in 1 of 20 random cases, and on the faces in 1 of 20. The wider cells were of NiAl, RuAl and TiN, the searches were in those, ZrN and TaN, and neither had a silicide or an antisite. Too few measurements could be compared to pass or fail our changes to cohesion in conducting compounds. r²SCAN had the right sign for 0 of 2 guests that mechanical tests find to strengthen NiAl's boundaries, or for 2 of 2 with the guest left where the cut finds it. No other compound was checked."], "members": [{"member": "Σ3 (112)[1-10] symmetric tilt boundary"}, {"member": "Σ5 (310)[001] symmetric tilt boundary"}, {"member": "Σ9 (221)[1-10] symmetric tilt boundary"}]}]}